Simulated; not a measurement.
{"formula": "Ta2Pd3Se8", "space_group": "Pbam", "property": "point defect", "of": {"defect": "F on Se's site", "site": ["Se", "4h", 0.0679, 0.3759, 0.5]}, "method": {"name": "r²SCAN supercell at one k-point, searched from several starting structures in PBEsol, corrected for its size, and set against HSE06's band edges", "program": "VASP 6.6.1, with our DFT code for the band edges and the permittivity, and pydefect 0.10.1 for the correction"}, "notes": ["F₂ is taken as no richer than at 1000 K and 1 bar, and all else is at 0 K.", "Only the nearest neighbours are listed, so longer bonds may be left out."], "caution": "Some of these results are doubtful; see the notes after them.", "structure": {"cell": {"a": 11.053, "b": 15.456, "c": 3.583}, "sites": [["Pd", "2a", 0, 0, 0], ["Pd", "4g", 0.1406, 0.2782, 0], ["Ta", "4h", 0.2007, 0.8769, 0.5], ["Se", "4g", 0.0322, 0.8434, 0], ["Se", "4g", 0.2223, 0.9996, 0], ["Se", "4h", 0.0679, 0.3759, 0.5], ["Se", "4h", 0.2334, 0.7134, 0.5]], "relaxed_in": "r²SCAN", "starting_structure": "a calculated one from the Materials Project"}, "values": {"host_band_gap_eV": 1.24, "stable_charges": null, "transition_levels": [{"charges": "+1/0", "above_valence_band_eV": null, "below_conduction_band_eV": null}, {"charges": "0/-1", "above_valence_band_eV": null, "below_conduction_band_eV": null}], "formation_energy_with_fermi_level_at_valence_band_top_eV": {"+1": 0.89, "0": null, "-1": 2.6}, "formation_energy_with_fermi_level_in_mid_gap_eV": null, "growth_for_these_energies": {"favours_the_defect": "most", "chemical_potentials_from_elements_at_0_K_eV": {"F": -3.87, "Se": -0.72}, "in_equilibrium_with": ["solid TaF₅ from the Materials Project", "solid TaPd₅ from Alexandria", "solid TaPd₈ from OQMD"]}, "unpaired_electrons": {"+1": 0, "0": 1, "-1": 0}}, "ground_state": {"method": "r²SCAN", "program": "our DFT code", "energy_above_hull_meV_per_atom": 0, "magnetic_order": "none"}, "notes_on_the_results": {"notes": ["Charges from +1 to −1 were calculated, in a supercell of 78 atoms whose images lie 10.7 Å apart. There, at one mean-value k-point, away from Γ, VASP relaxed 13 defect structures with PBEsol, and then, with r²SCAN, the best at each charge that the defect held. A relaxation stops, often at its first step in the second functional, once it is predicted to gain under 4 meV more in the first or 8 meV in the second, and that gain is counted. One that runs out of steps may have up to 50 meV left. The size correction (after Kumagai and Oba) uses a static permittivity of 11.5 to 17.7 by axis. Of three sites it is on the one that is lowest at a charge of +1, by 0.03 and 0.32 eV in PBEsol. Its other charges were started only there, and on another site its levels may differ. Of the four sites that Se has, only three were calculated.", "Aligned by the mean electrostatic potential, HSE06's valence-band top lies 0.27 eV below r²SCAN's, and its conduction-band bottom 0.18 eV above r²SCAN's, whose gap is 0.79 eV with the supercell's settings. These values leave out spin–orbit coupling, which narrows the ground state's gap by 0.02 eV. Unless it is said below, a deep level stays put while those edges move, so its depth changes by that edge's shift.", "The charges' crossing (+1/−1) lies 0.86 eV above the valence-band top.", "At a charge of +1, it has 1 Ta at 2.04 Å and 2 Pd at 2.38 Å, where Se had 2 Pd at 2.48 Å and 1 Ta at 2.56 Å, and lies 0.5 Å off the site. At a charge of −1, it has 1 Ta at 1.99 Å and 2 Pd at 2.61 to 2.66 Å, where Se had 2 Pd at 2.48 Å and 1 Ta at 2.56 Å, and lies 0.6 Å off the site. At a charge of 0 the defect has the localised electron. 26% of its orbital is on one Pd, with 13% on another Pd and 12% on one Se nearby. The first Pd's bond to F, of 2.38 Å, lengthens by 0.20 Å, and its 4 bonds to Se, of 2.42 to 2.66 Å, change by between −0.03 and +0.06 Å.", "The following capture's numbers are only for information, and aren't settled, since the energy of one of its two charges isn't. At a charge of 0 the defect can capture a hole from the valence-band top, which frees 0.67 eV. The atoms then move, by 2.2 amu^½ Å in mass-weighted distance, and give 0.14 eV to phonons, so the emission peaks at 0.53 eV. By the forces that set off that motion, the phonons' mean energy is 21 meV, and so the Huang–Rhys factor is 6.6. That makes the band 0.13 eV wide at half its height in the cold, and 0.20 eV at 300 K. The two states' parabolas cross 0.51 eV up, which is the classical barrier to capture without light. Any error in HSE06's gap passes into these energies.", "At a charge of 0 the electron is loosely trapped. In our tests such ones came out up to 1.1 eV deeper than in HSE06, so that charge's energy and levels aren't settled. That charge may be the lowest in mid-gap, so the energy there isn't settled.", "These numbers aren't settled, and are only for information. The charges that came out stable are +1, 0 and −1. With the Fermi level at the valence-band top, the formation energy came out at 1.55 eV at a charge of 0. A localised carrier's energy is from an orbital of the distorted cell without it, and moves with its band edge from r²SCAN to HSE06. Counted from the valence-band top, the runs put the level (+1/0) at 0.67 eV and the level (0/−1) at 1.05 eV. In mid-gap the formation energy came out at 1.50 eV.", "The remaining notes are on the crystal's structure and ground state.", "At its size, the gap in r²SCAN is typically 20 to 40% too narrow, by our tests, and can be under half the real one."], "on_the_method": {"known_error": "Twenty donors' levels were 0.15 eV from measured ones on average, but the seven deeper than 0.1 eV were 0.4 off and the worst 1.4; formation energies were 0.5 eV off for Schottky and Frenkel pairs, nearly all in halides, and a like calculation of neutral oxygen vacancies was 0.8 eV off."}}, "run_times": {"this_property": ["Our DFT code, r²SCAN single point (26 atoms, 20 k-points): 28 s on 4 vCPUs (AMD EPYC).", "Our DFT code, HSE06 single point with band energies (26 atoms, 24 k-points, bands at 5 k-points): 6.0 min on 32 vCPUs (AMD EPYC).", "Our DFT code, HSE06 single point (26 atoms, 24 k-points): 4.1 min on 32 vCPUs (AMD EPYC).", "Our DFT code, r²SCAN single point with band energies (26 atoms, 32 k-points, bands at 4 k-points): 44 s on 4 vCPUs (AMD EPYC).", "Our DFT code, r²SCAN DFPT Γ-point phonons, permittivity and Born charges with their ground state (26 atoms, 40 k-points, 144-point k-mesh for the density and further k-points of its own for the field's response): 18 s on one H100 GPU.", "pydefect, finite-size charge corrections, 19 runs: 2 to 4 s each on 4 vCPUs, summing to 44 s.", "Its runs, timed or not, include those on the perfect crystal, and any on an element, but not those behind its hull of competing phases."]}}